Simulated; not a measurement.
{"material": "amorphous Ta₇₂Si₂₁Ti₇ oxide", "nominal_atomic_percent": {"O": 70.24, "Si": 6.25, "Ta": 21.43, "Ti": 2.08}, "how_its_cells_were_made": "The learned potential PET-MAD-S 1.6 cooled 6 melts of about 101 atoms (starting temperature 4200 to 4500 K) at 91 to 99 K/ps, with its pressure corrected to DFT's, to 45% of their starting temperature, and then to 300 K in a few ps. VASP, in r²SCAN+rVV10 without spin, then relaxed each glass's atoms and volume at 0 K. Springs kept the hot anions from pairing. So fast a quench leaves more disorder than a real glass has, and the composition may really crystallise or unmix.", "cell": "Number 6 of 6. One cell's values scatter about the glass's.", "atoms_in_the_cell": {"O": 68, "Si": 6, "Ta": 20, "Ti": 3}, "structure": {"method": "A learned potential's quench, last relaxed in r²SCAN+rVV10 by our DFT code.", "cubic_cell_side_angstrom": 11.197, "positions_angstrom": {"O": [[8.92, 9.41, 10.38], [2.15, 3.74, 5.88], [3.72, 4.69, 0.89], [0.22, 1.95, 3.62], [8.81, 7.47, 8.76], [10.66, 7.73, 4.12], [0.8, 9.06, 5.95], [8.83, 6.1, 5.7], [10.89, 5.08, 4.34], [4.85, 11.15, 8.5], [4.29, 2.3, 10.42], [4.09, 1.14, 5.03], [2.14, 5.6, 7.82], [7.37, 8.59, 4.45], [5.89, 6.44, 8.19], [7.17, 9.38, 1.77], [9.28, 8.67, 6.39], [0.02, 7.32, 7.57], [1.68, 6.53, 5.22], [3.75, 9.92, 6.29], [7.55, 3.86, 2.72], [3.71, 5.14, 4.15], [2.29, 8.86, 3.43], [9.34, 2.05, 2.58], [6.58, 9.16, 9.69], [10.28, 8.18, 1.06], [3.22, 1.45, 7.28], [8.75, 1.85, 7.08], [10.06, 0.13, 5.54], [4.49, 4.53, 7.07], [8.52, 6.28, 0.07], [7.06, 4.32, 7.13], [8.32, 6.65, 3.08], [1.06, 6.72, 2.59], [6.33, 8.68, 7.12], [10.41, 1.5, 9.18], [5.74, 10.98, 11.05], [10.88, 10.05, 7.97], [0.04, 2.36, 0.39], [8.22, 0.08, 3.46], [6.91, 2.23, 4.4], [5.89, 0.64, 2.7], [6.67, 2.62, 0.73], [4.29, 8.8, 0.5], [4.22, 8.39, 8.71], [1.73, 9.17, 1.04], [10.63, 4.74, 7.0], [0.16, 4.04, 9.5], [4.78, 9.51, 3.29], [8.15, 0.64, 0.9], [4.63, 2.85, 2.17], [3.04, 10.8, 10.2], [3.23, 0.15, 2.02], [4.13, 7.12, 6.35], [6.31, 5.26, 0.95], [0.59, 1.54, 6.73], [5.73, 4.26, 9.53], [1.36, 4.12, 2.23], [1.71, 1.96, 9.58], [8.42, 10.75, 7.98], [6.01, 1.84, 7.0], [9.82, 4.54, 1.64], [9.03, 3.55, 5.2], [11.18, 6.65, 10.02], [6.25, 10.8, 5.37], [1.79, 0.11, 4.76], [10.93, 10.23, 2.94], [2.74, 2.5, 3.67]], "Si": [[0.54, 6.44, 4.1], [0.24, 2.5, 9.95], [10.8, 8.75, 7.0], [5.79, 4.84, 8.01], [5.09, 7.68, 7.54], [9.85, 4.83, 5.59]], "Ta": [[3.39, 1.21, 9.29], [6.58, 10.04, 3.59], [7.85, 9.02, 8.24], [9.62, 7.53, 10.54], [7.47, 2.76, 6.1], [2.13, 1.89, 5.71], [10.13, 0.62, 7.52], [8.05, 5.39, 1.79], [0.47, 8.56, 2.21], [10.96, 3.14, 2.06], [5.01, 0.32, 6.55], [7.39, 1.94, 2.42], [7.47, 10.31, 0.2], [10.11, 0.5, 3.75], [0.4, 5.63, 8.38], [3.2, 4.12, 2.66], [5.32, 3.82, 0.16], [4.63, 9.69, 10.07], [2.33, 9.63, 5.15], [3.13, 5.46, 6.06]], "Ti": [[8.85, 7.58, 4.71], [3.42, 9.55, 1.94], [4.14, 1.28, 3.1]]}}, "density": {"method": "The volume that VASP's r²SCAN+rVV10 gave after the learned potential's quench.", "known_error": "It was 4% from the measured density (root mean square) in 45 oxide glasses and dense films.", "g_per_cm3": 5.94}, "thermal_conductivity": {"method": "Calculated by the harmonic theory of Allen and Feldman, in r²SCAN+rVV10 without spin, by our plane-wave PAW DFT code. That relaxed the cell's atoms again at its volume, to 0.003 eV/Å, and found its force constants by perturbation theory, at 500 eV and Γ. They were interpolated to 4×4×4 wavevectors, with the long-ranged forces of the Born charges. A mode's diffusivity sums its couplings to the others by the heat flux, and we gave that sum's delta function a Gaussian's standard deviation of 1.2 meV, which is four spacings of the lower half of the modes. The modes have Bose–Einstein statistics, and the structure is frozen at every temperature. Anharmonicity, the long free paths of sound waves, any electrons' heat and a film's interfaces are left out.", "known_error": "It usually reads low, and it failed its check on films. For about 55 bulk oxide glasses at room temperature, it gave a median 0.8 of the measured value, and 0.65 to 1.1 for eight in ten. About a quarter of those were measured as diffusivities, which we multiplied by our own heat capacities. For 19 oxide and nitride films the median was 0.8 too, but that range was 0.5 to 1.6, and it predicted the changes between one laboratory's films no better than assuming none. In–Zn and In–Ga–Zn oxides read 0.45 to 0.75, and no oxide of Hf or Zr could be checked. Other temperatures are nearly unchecked, and the cold values can be much lower still, as Si₃N₄'s was at 100 K.", "at_300_k_w_per_m_k": 0.62, "along_x_y_and_z_at_300_k_w_per_m_k": [0.645, 0.593, 0.623], "by_temperature_w_per_m_k": {"100 K": 0.33, "150 K": 0.438, "200 K": 0.515, "250 K": 0.575, "300 K": 0.62, "400 K": 0.684, "500 K": 0.722, "600 K": 0.747}}, "dielectric_response": {"method": "Perturbation theory in r²SCAN+rVV10 by our DFT code, on a shifted 2×2×2 mesh, with the ions' part from the harmonic modes at Γ. One soft mode can dominate that part in a cell.", "known_error": "These weren't themselves checked against measurements. In 356 oxide cells both constants were a median 2% above those of a method in VASP, whose static constant erred by about 25% against measured oxides. That one was 1.6 to 1.8 times too high for five of nine films with much La or Zr, and only 0.4 to 0.6 of the four highest measured constants, those of Nb₂O₅, SrTa₂O₆, LaLuO₃ and a bismuth borate.", "electronic_dielectric_constant": 3.75, "static_dielectric_constant": 13.5, "mean_born_charges_e": {"O": -2.31, "Si": 4.03, "Ta": 5.91, "Ti": 4.88}}, "run_times": ["r²SCAN+rVV10 relaxation, perturbation theory with a field and Allen–Feldman sums in our DFT code (97 atoms): 534 s on 16 vCPUs (AMD EPYC)."]}